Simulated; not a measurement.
{"formula": "SrBiBS4", "space_group": "P2_1/m", "property": "point defect", "of": {"defect": "S vacancy", "site": ["S", "4f", 0.4772, 0.5106, 0.2465]}, "method": {"name": "r²SCAN supercell at one k-point, searched from several starting structures in PBEsol, corrected for its size, and set against HSE06's band edges", "program": "VASP 6.6.1, with our DFT code for the band edges and the permittivity, and pydefect 0.10.1 for the correction", "known_error": "Seven anion vacancies' levels were 0.6 eV from measured ones on average; formation energies were 0.5 eV off for Schottky and Frenkel pairs, nearly all in halides, and a like calculation of neutral oxygen vacancies was 0.8 eV off."}, "notes": ["The band edges are HSE06's, by our DFT code, 2.4 eV apart. Aligned by the mean electrostatic potential, HSE06's valence-band top lies 0.39 eV below r²SCAN's, and its conduction-band bottom 0.08 eV above r²SCAN's, whose gap is 1.96 eV with the supercell's settings. These values leave out spin–orbit coupling, which narrows the ground state's gap by 0.39 eV. Unless it is said below, a deep level stays put while those edges move, so its depth changes by that edge's shift.", "The remaining notes are on the crystal's structure and ground state.", "Without spin–orbit coupling, the gap in r²SCAN of a compound of Pb, Bi or Po can be far wider than the real one, as it is in PbTe and Bi₂Te₃.", "With spin–orbit coupling a gap in r²SCAN is usually too narrow, so it needn't be nearer the real one than the gap without."], "caution": "Some of these results are doubtful; see the notes after them.", "structure": {"cell": {"a": 6.342, "b": 6.348, "c": 8.016, "beta": 107.9}, "sites": [["Sr", "2e", 0.2142, 0.25, 0.4311], ["Bi", "2e", 0.2631, 0.25, 0.9578], ["B", "2e", 0.7151, 0.25, 0.8028], ["S", "2e", 0.89, 0.25, 0.0527], ["S", "2e", 0.9069, 0.25, 0.6513], ["S", "4f", 0.4772, 0.5106, 0.2465]], "relaxed_in": "r²SCAN", "starting_structure": "a calculated one from the Alexandria database"}, "values": {"stable_charges": null, "transition_levels": null, "formation_energy_with_fermi_level_at_valence_band_top_eV": null, "formation_energy_with_fermi_level_in_mid_gap_eV": null}, "ground_state": {"method": "r²SCAN", "program": "our DFT code", "energy_above_hull_meV_per_atom": 40, "magnetic_order": "none"}, "notes_on_the_results": {"notes": ["By its imaginary polar vibration the perfect crystal would distort at 0 K, and these numbers are for the undistorted form.", "Charges from +2 to 0 were calculated, in a supercell of 56 atoms whose images lie 10.7 Å apart. There, at one mean-value k-point, away from Γ, VASP relaxed seven defect structures with PBEsol, and then, with r²SCAN, the best at each charge that the defect held. A relaxation stops, often at its first step in the second functional, once it is predicted to gain under 4 meV more in the first or 8 meV in the second, and that gain is counted. One that runs out of steps may have up to 50 meV left. The size correction (after Kumagai and Oba) uses a static permittivity taken as 18 to over 200 by axis. In our DFT code's perturbation theory with r²SCAN a polar vibration is imaginary, at 78i cm⁻¹, so the crystal has no static permittivity of its own, and that vibration is taken as real and very soft. Of three sites it is on the one that is lowest at a charge of +2, by 0.17 and 0.40 eV in PBEsol. Its other charges were started only there, and on another site its levels may differ.", "The defect's levels aren't settled, since the perfect crystal itself gains by the distortion that the defect sets off.", "What follows is what came out all the same, and none of it is settled. Started from the distortion around one of the defect's states, the perfect supercell falls by 0.63 eV in PBEsol, and each state's energy may hold a gain of that kind. As the Fermi level rises through the gap, the defect's charge goes from +2 to 0. (+2/0) lies 1.80 eV above the valence-band top and 0.62 eV below the conduction-band bottom. It takes more than one electron at once, but there the charge +1 lies 0.08 eV higher, so near that a negative U isn't shown.", "At a charge of +2, its nearest B (at first 1.91 Å away) moves about 0.45 Å outwards. At a charge of 0, its nearest B (at first 1.91 Å away) moves about 0.55 Å outwards.", "Formation energy, not settled: −0.20 eV with the Fermi level in mid-gap (−2.63 eV at the valence-band top and 0.98 eV at the conduction-band bottom), under the conditions of growth that favour the defect most, with a chemical potential, counted from the element at 0 K, of −0.71 eV for S, in equilibrium with elemental Bi and solid Bi₂S₃ from the Materials Project. Under the conditions that favour it least, it costs 0.64 eV more. Where the energy is below zero, the defect would form until it had moved the Fermi level. These energies put the crystal 40 meV per atom above its competing phases of other formulas, so it is taken as level with them, which narrows the chemical potentials' range or fixes them.", "At a charge of 0 the defect can capture a hole from the valence-band top, which frees 1.72 eV. Its luminescence isn't settled, since its levels aren't, so these numbers are only for information. The atoms then move, by 9.0 amu^½ Å in mass-weighted distance, and give 0.70 eV to phonons, so the emission peaks at 1.02 eV. Of that relaxation, 0.24 eV is the correction for the cell's size, mostly for the ions' polarisation beyond it. The motion and its forces are only those within the cell. By the forces that set off that motion, the phonons' mean energy is 18 meV, and so the Huang–Rhys factor is 40. That makes the band 0.26 eV wide at half its height in the cold, and 0.46 eV at 300 K. The two states' parabolas cross 0.37 eV up, which is the classical barrier to capture without light. Any error in HSE06's gap passes into these energies. This capture is at the level (+1/0), 1.72 eV above the valence-band top and 0.70 eV below the conduction-band bottom. That isn't among the levels above, since the state at a charge of +1 misses being stable by 0.08 eV where it comes nearest. In that state, with one unpaired electron and 57% of the atoms' spin on one Bi, its nearest B (at first 1.91 Å away) moves about 0.45 Å outwards.", "No run was made at a negative charge, since the search stops where PBEsol shows no level of the defect's own for more electrons, so such a state isn't ruled out. Not every starting structure settled in the search for a distortion that traps an electron at a charge of +2, so a lower state at a charge of +1 may have been missed.", "These further numbers aren't settled. At a charge of +1 the search for a trapped electron found one that is bound by 0.57 eV, but without the electron that structure relaxes in PBEsol to 0.17 eV below the counted one at +2. The distortion that traps the electron costs 0.51 eV, so that its light would peak at 1.34 eV."]}, "run_times": {"this_property": ["Our DFT code, r²SCAN single point (14 atoms, 30 k-points): 7 s on 4 vCPUs (AMD EPYC).", "Our DFT code, HSE06 single point with band energies (14 atoms, 30 k-points, bands at 7 k-points): 3.1 min on 16 vCPUs (Intel Xeon).", "Our DFT code, r²SCAN single point with band energies (14 atoms, 60 k-points, bands at 4 k-points): 17 s on 4 vCPUs (Intel Xeon).", "Our DFT code, r²SCAN DFPT Γ-point phonons, permittivity and Born charges with their ground state (14 atoms, 60 k-points, further k-points of its own for the field's response): 66 s on 16 vCPUs (Intel Xeon).", "pydefect, finite-size charge corrections, 15 runs: 2 to 14 s each on 4 vCPUs, summing to 74 s.", "Its runs, timed or not, include those on the perfect crystal, and any on an element, but not those behind its hull of competing phases."]}}